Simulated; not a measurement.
{"formula": "Ba5Sb3", "space_group": "P6_3/mcm", "property": "surface energy and band edges", "of": {"face": "(1 0 -1 1)", "termination": "half a plane of Ba, with Sb at 0.78 Å, Ba at 0.93 Å, BaSb at 1.41 Å, Ba at 1.90 Å, Sb at 2.05 Å, 2 Ba at 2.86 Å and Sb at 3.67 Å beneath it as cut"}, "method": {"name": "r²SCAN+rVV10 on a slab, with HSE06 for the band edges that are marked so", "program": "dft", "known_error": "Magnets with a gap are untested, and on ten faces of other crystals ionisation energies were on average 0.8 eV too low in r²SCAN and 0.4 eV off in HSE06, and up to 1.7 and 1.1 too low."}, "notes": ["The slab was started in the crystal's magnetic order, and no other was tried at the face.", "The band edges given are the crystal's own.", "The surface stress is rough: in our test on one face of a metal, it went from 0.8 to 1.9 N/m with the mesh and the thickness.", "The cut leaves half of one plane on each side, and a face that ends in a whole plane can have very different values.", "The slab's atoms weren't shaken in DFT, so any distortion that orders the orbitals at the face may have been missed. In our tests with a U on six faces whose ions have a choice of orbitals, shaking lowered two surface energies, by 12 and 23%.", "The slab is bare and stoichiometric. A learned potential (PET-OMat) chose its cut and starting positions, from which r²SCAN+rVV10 relaxed it, with its middle held. A reconstruction may have been missed.", "The values leave out spin–orbit coupling.", "The remaining notes are on the crystal's structure and ground state.", "r²SCAN+rVV10 can choose the wrong magnetic order, or give one to a crystal that really has none."], "caution": "Some of these results are doubtful; see the notes after them.", "values": {"surface_energy_J_per_m2": 0.61, "ionisation_energy_eV": 2.85, "electron_affinity_eV": 2.62, "ionisation_energy_hse06_eV": 2.76, "electron_affinity_hse06_eV": 2.44, "work_function_eV": 2.58, "gap_at_face_eV": 0.0, "tensile_surface_stress_averaged_over_directions_N_per_m": 0.1, "outer_atoms_move_out_from_slab_middle_A": {"Ba": -0.5}}, "structure": {"cell": {"a": 10.052, "c": 7.751}, "sites": [["Ba", "4d", "1/3", "2/3", 0], ["Ba", "6g", 0.2559, 0, 0.25], ["Sb", "6g", 0.6096, 0, 0.25]], "relaxed_in": "r²SCAN+rVV10", "starting_structure": "a calculated one from the Materials Project", "slab": {"atoms": 48, "thickness_A": 17.4, "surface_cell": {"a": 10.05, "b": 12.69, "gamma": 66.7}}}, "ground_state": {"method": "r²SCAN+rVV10", "program": "dft", "energy_above_hull_meV_per_atom": 0, "magnetic_order": "ferromagnetic", "kind_of_order_is_decided_in_this_method": false}, "notes_on_the_results": {"notes": ["The slab has no gap. That may be because its faces have states of their own, but also because its d or f electrons have filled other orbitals than in the crystal, so all its values are doubtful.", "HSE06 was run on a mesh that is coarse for a slab with no gap, so its band edges are less sure.", "The cut breaks 10.2 Ba–Ba (3.88 to 4.46 Å) and 8.5 Ba–Sb (3.45 to 3.66 Å) bonds per nm², besides 5.1 Ba–Sb (4.10 Å) contacts, for the two new faces together.", "The remaining notes are on the crystal's structure and ground state.", "The magnetic order is undecided, since a rougher run with opposed spins, which are slight within the atomic spheres, ended near or below parallel spins and wasn't followed up.", "In r²SCAN+rVV10, a gap as narrow as this crystal's is often half the real one, or less."]}, "run_times": {"this_property": ["The learned potential PET-OMat, first guess at the structure, which DFT may not use (16 atoms): 10 s on 4 vCPUs (Intel Xeon).", "The learned potential PET-OMat, screening and relaxations of candidate slabs, 3 runs (at most 96 atoms): from 57 s (1 face) to 5.2 min (12 faces) on 16 vCPUs (AMD EPYC), summing to 7.3 min.", "r²SCAN+rVV10 single point, 22 runs (spin-polarised): from 14 s (16 atoms, 45 k-points) to 6.0 min (48 atoms, 30 k-points, cell with vacuum) on 16 vCPUs (AMD EPYC), summing to 47 min.", "r²SCAN+rVV10 single point (96 atoms, 24 k-points, spin-polarised, cell with vacuum): 20 min on 32 vCPUs (Intel Xeon).", "r²SCAN+rVV10 relaxation in a fixed cell, 10 runs (spin-polarised, cell with vacuum): from 45 s (32 atoms, 16 k-points, 2 steps) to 7.5 min (64 atoms, 6 k-points, 8 steps) on 16 vCPUs (AMD EPYC), summing to 23 min.", "HSE06 single point with band energies, 2 runs (16 atoms, 12 k-points, spin-polarised): 36 s (bands at 2 k-points) and 60 s (bands at 3 k-points) on 16 vCPUs (AMD EPYC).", "r²SCAN+rVV10 single point with band energies (16 atoms, 12 k-points, bands at 1 k-point, spin-polarised): 20 s on 4 vCPUs (AMD EPYC).", "r²SCAN+rVV10 single point with band energies (16 atoms, 36 k-points, bands at 1 k-point, spin-polarised): 13 s on 16 vCPUs (AMD EPYC).", "HSE06 single point, 2 runs (32 atoms, 4 k-points, spin-polarised, cell with vacuum): 28 to 29 min each on 32 vCPUs (AMD EPYC).", "HSE06 single point, unfinished (32 atoms, 6 k-points, spin-polarised, cell with vacuum): 5.0 h on 16 vCPUs (AMD EPYC).", "Together these used 142 vCPU-hours.", "These runs were for 5 cuts of its faces together."]}}